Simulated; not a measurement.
{"formula": "NiGa2Se4", "space_group": "P1", "property": "magnetic ground state among collinear orders", "method": {"name": "r²SCAN", "program": "dft", "known_error": "On insulators without a U in our tests, it told rightly whether a magnet has a net moment or is an antiferromagnet in 124 of 135, missed measured ordered moments by 0.4 μB on average, and gave an order to 9 of 22 that really have none. Its competing phases and elements may have used any of our builds. Put on one zero, their energies agreed within 0.13 meV per atom in nine of ten, but about one magnetic run in fifty ended in another state."}, "notes": ["The moments are spins alone, and a site's is that within a sphere whose radius is about 0.4 of its atom's shortest bond.", "A label such as Ni2 counts that element's sites, in the structure's order."], "caution": "Some of these results are doubtful; see the notes after them.", "structure": {"cell": {"a": 5.577, "b": 6.621, "c": 10.332, "alpha": 78.94, "beta": 74.38, "gamma": 65.37}, "sites": [["Ni", "1a", 0, 0, 0], ["Ni", "1a", 0.0367, 0.4561, 0.4827], ["Ga", "1a", 0.492, 0.2332, 0.7416], ["Ga", "1a", 0.5409, 0.7187, 0.2406], ["Ga", "1a", 0.7528, 0.6116, 0.8648], ["Ga", "1a", 0.7778, 0.0903, 0.3691], ["Se", "1a", 0.1267, 0.5584, 0.6706], ["Se", "1a", 0.1609, 0.0415, 0.182], ["Se", "1a", 0.3608, 0.9159, 0.8021], ["Se", "1a", 0.4077, 0.4042, 0.2919], ["Se", "1a", 0.6178, 0.2955, 0.9326], ["Se", "1a", 0.6416, 0.7773, 0.441], ["Se", "1a", 0.8926, 0.155, 0.5627], ["Se", "1a", 0.9158, 0.6606, 0.0479]], "relaxed_in": "r²SCAN", "starting_structure": "a calculated one from the Alexandria database"}, "values": {"magnetic_order": "antiferromagnetic", "kind_of_order_is_decided_in_this_method": false, "net_moment_μB_per_formula_unit": 0.0, "site_moments_μB": {"Ni2": [1.37, -1.37], "Ni1": [1.37, -1.37], "Se3": [0.06, -0.06], "Se2": [0.03, -0.03], "Se1": [0.08, -0.08], "Se7": [0.06, -0.06], "Se8": [0.07, -0.07], "Se6": [0.07, -0.07], "Se5": [0.06, -0.06]}, "list_of_orders_from_another_structure_or_filling": [{"order": "spins opposed in half of the Ni–Ni pairs at 5.55 Å and half at 6.65 Å", "energy_meV_per_magnetic_atom": -124}, {"order": "the ground state's order (spins opposed in 3/4 of the Ni–Ni pairs at 5.55 Å and half at 6.65 Å)", "energy_meV_per_magnetic_atom": -122}, {"order": "spins opposed in all of the Ni–Ni pairs at 5.55 Å and half at 6.65 Å", "energy_meV_per_magnetic_atom": -118}, {"order": "parallel spins", "energy_meV_per_magnetic_atom": 0}]}, "ground_state": {"method": "r²SCAN", "program": "dft", "energy_above_hull_meV_per_atom": 49}, "notes_on_the_results": {"notes": ["By their coarse meshes of k-points, the list's energies can be several meV off.", "The crystal's relaxation began in space group I-4 with 7 atoms in the primitive cell, and didn't keep that symmetry.", "The crystal lies 49 meV per atom above another structure of this formula, one from our own calculations in space group P-3m1.", "The magnetic order is undecided, since the lowest states are too close to rank with confidence. One of them has a net moment of 2.0 μB per formula unit, and the values are for another. Spins are parallel out to 5.56 Å, and opposed in all of the Ni1–Ni1 pairs at 5.58 Å and in all of the Ni2–Ni2 pairs at 5.58 Å. The spins form (101) layers 2.3 to 2.5 Å apart, two up and two down.", "This is the lowest state found from eight collinear starts. The list's distances and energies, per Ni, are from rougher runs with fewer k-points, on the structure to which parallel spins first relaxed. With the two compared states relaxed and with the full k-points, this state lies 0.6 meV per Ni below parallel spins. The order that is lowest in the list ends 1.8 meV per Ni above this one. The gap depends on the order: in r²SCAN and on the same k-points, another state, with a net moment of 2.0 μB per formula unit, has a gap that is 0.14 eV narrower. The list leaves out further states, from +4.6 up. In the list, the state at 0 is a metal.", "Parallel spins gain 214 meV per Ni on leaving the crystal's symmetry, under which the electrons share a degenerate level's orbitals equally. That comes from filling some of those orbitals rather than others, together with the distortion, and mostly from the filling if the atoms hardly move. The comparison of the orders allows for it.", "The list is from before parallel spins gained 214 meV per Ni, so its differences hold much of that gain, and aren't couplings of the spins.", "Without a U, the gap in r²SCAN of a compound with moments on an open d shell can be several times too narrow."]}}